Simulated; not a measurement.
{"formula": "Ca2InSn", "space_group": "P2_1/m", "property": "optical response and colour of a metal", "method": {"name": "r²SCAN", "program": "dft", "known_error": "In our tests on 21 metals, its reflectance near 633 nm missed the measured one by 4 percentage points in the median, but by 19 to 28 in copper, TiN and AuAl₂, and in an earlier test by 38 in VN."}, "notes": ["The spectrum is that of independent particles, without local fields or spin–orbit coupling. The free electrons' damping isn't calculated, but taken as 0.1 eV. The transitions between bands are smeared by 0.1 eV, and their lifetimes, which would smooth peaks and dips, are left out.", "A reflectance is a flat surface's at normal incidence, and the colour is that of its mirror reflection in daylight. They and ε are means over polarisations. The film is free-standing and has that mean ε, and the sunlight is AM1.5G. The sphere is far smaller than the wavelength, and a value for a range is a mean over photon energy.", "The lowest plasmon is taken as the first energy at which ε₁ rises through zero with an ε₂ under 2, or under 5 if that zero is sharp. The strongest peak of energy loss can lie far higher. Over 8 eV ε₁ often grazes zero, so the plasmon can be many eV wide, and another zero could have counted. Its energy hasn't been tested against measurement."], "structure": {"cell": {"a": 6.269, "b": 4.533, "c": 9.1, "beta": 107.78}, "sites": [["Ca", "2e", 0.201, 0.25, 0.4284], ["Ca", "2e", 0.7116, 0.25, 0.9332], ["In", "2e", 0.6239, 0.25, 0.29], ["Sn", "2e", 0.1375, 0.25, 0.7887]], "relaxed_in": "r²SCAN", "starting_structure": "a calculated one from the Alexandria database"}, "values": {"unscreened_plasma_energy_of_free_electrons_eV": 2.62, "least_unscreened_plasma_energy_over_polarisations_eV": 1.32, "polarisation_of_plasmon_and_onset": "in the direction in which the crystal conducts best", "lowest_plasmon_eV": 11.37, "interband_onset_eV": null, "reflectance_percent": {"450 nm": 48, "550 nm": 45, "633 nm": 49, "650 nm": 48}, "permittivity_at_633_nm": {"ε1": 5.8, "ε2": 21}, "interband_ε2": {"0.5 eV": 3.8, "0.75 eV": 4.4, "1 eV": 8.0, "1.25 eV": 11, "1.5 eV": 16, "2 eV": 20, "3 eV": 13, "5 eV": 6.7}, "colour_CIELAB": {"L*": 74, "a*": 2, "b*": -1, "C*": 2}, "sunlight_absorbed_by_an_opaque_piece_percent": 53, "daylight_through_a_10_nm_film_percent": 26, "width_of_hyperbolic_range_eV": 0.38, "absorption_of_a_small_sphere_in_water_um2_per_um3": {"400 to 700 nm": 15, "700 to 1350 nm": 5.5}, "mean_interband_ε2_from_800_to_2500_nm": 8.7}, "ground_state": {"method": "r²SCAN", "program": "dft", "energy_above_hull_meV_per_atom": 18, "magnetic_order": "none"}, "notes_on_the_results": {"notes": ["The free electrons' plasma energy is 2.62 eV (3.7 at 38° from c, 2.3 along b and 1.3 at 20° from a). The plasmon is given for light polarised in the direction in which the crystal conducts best. That polarisation's ε₁ first rises through zero at 0.97 eV, but with an ε₂ of 10 that is too damped to count as a plasmon. The lowest zero that is sharp, or has little loss, is the plasmon at 11.37 eV.", "Up to 8 eV, the mean ε₂ of the transitions between bands has a local peak of 21 at 1.9 eV. For light polarised in the direction in which the crystal conducts best, the ε₂ of the transitions between bands is already over 1 at 0.3 eV, the lowest energy that is looked at, so no onset is given. A clear window, in which it stays under 1 just above the plasmon, is looked for only where the plasmon lies under 5 eV.", "At 633 nm, by axis, ε is 1.7 + 32i along b, 3.1 + 9.2i at 39° from c and 13 + 22i at 21° from a. Depending on the polarisation, the reflectance runs from 36 to 60%, a contrast of 24 points.", "The absorption of a small sphere of it in water has no strong, clear peak between 0.5 and 5 eV, but rises to 74 μm² per μm³ by 5 eV. The sphere's plasmon needs ε₁ near −3.5 and a small ε₂.", "From 0.41 eV to 0.79 eV the crystal is hyperbolic: ε₁ is negative for one polarisation and positive for another, and in both larger in size than ε₂. The loss matters least at 0.62 eV, where ε is −25 + 9.5i at 40° from c and 10 + 3.8i along b. Its lower end is set by the positive ε₁, and just beyond it ε is 8.4 + 8.9i at 22° from a. Its upper end is set by the negative ε₁, and just beyond it ε is −7.6 + 7.6i at 39° from c."]}, "run_times": {"this_property": ["r²SCAN single point with independent-particle optics (8 atoms, 240 k-points, 120-point k-mesh for the optics, 135 bands, k·p interpolation between the k-points): 2.1 min on 4 vCPUs (AMD EPYC)."]}}